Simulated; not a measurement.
{"formula": "CaCuSi", "space_group": "I4_1md", "property": "orbital make-up of the electronic states", "method": {"name": "r²SCAN, with Löwdin's projections of the states", "program": "our DFT code", "known_error": "In our tests on 61 crystals, our DFT code and VASP agreed within 0.05 eV on a centre and 1 point on a share nine times in ten, but another choice of orbitals often changes a share by 10 to 60% of itself, and typically moves a centre by 0.1 eV, or by 0.3 for an early metal's d and 0.7 for a metal's p."}, "notes": ["Our DFT code projects the states on free atoms' orbitals, made orthogonal by Löwdin's method, and our own script averages over energy, so counts and shares are approximate.", "A shell's centre is the mean energy of the middle 80% of its filled states, over all its element's atoms, and its marks are the means around their 10% and 90% points. Its count includes its share of the bonds, so a formally empty shell has one too.", "Energies are from the Fermi level, and states are counted down to −12 eV, or −17 for Si 3p. A shell may have gaps between its marks, so its centre is a mean and needn't be a level. Weight in a distant band can pull a mark far out, and the centre too.", "Densities of states are of both spins, and are converged to about 5%, except beside narrow peaks and in dips. Those at the Fermi level are averaged over about 0.1 eV, so beside a steep edge they take in its tail.", "The rest of the states lies in shells that aren't named, such as most elements' outer s, or in no orbital, as between the atoms. Most metals' empty p shells aren't projected on, so their neighbours' counts and shares take in part of that weight.", "The empty d shell of Ca is projected on for the shares, and not for the counts.", "The d shell of Ca is wide enough to take in part of the neighbours' states, so its weight at the Fermi level can be too high."], "caution": "The crystal's structure or ground state is in some doubt; see the notes after the results.", "values": {"filled_shells": {"Cu 3d": {"electrons_per_atom": 9.7, "centre_eV": -3.37, "lower_mark_eV": -4.0, "upper_mark_eV": -2.6}, "Si 3p": {"electrons_per_atom": 3.8, "centre_eV": -2.18, "lower_mark_eV": -4.5, "upper_mark_eV": -0.4}}, "states_at_the_fermi_level_per_eV_per_atom": 0.34, "mean_states_per_eV_per_atom_in_ranges_from_the_fermi_level": {"−1.5 to 0 eV": 0.54, "−0.3 to 0 eV": 0.4, "0 to 0.3 eV": 0.35, "0 to 1.5 eV": 0.39}, "shares_at_the_fermi_level_percent": {"Si 3p": 55, "Ca 3d": 22, "Cu 3d": 11, "the rest": 11}, "states_at_the_fermi_level_per_eV_per_atom_of_its_element": {"Ca 3d": 0.23, "Cu 3d": 0.12, "Si 3p": 0.57}}, "structure": {"cell": {"a": 4.133, "c": 13.874}, "sites": [["Ca", "4a", 0, 0, 0], ["Cu", "4a", 0, 0, 0.414], ["Si", "4a", 0, 0, 0.5831]], "relaxed_in": "r²SCAN", "starting_structure": "a calculated one from the Alexandria database"}, "ground_state": {"method": "r²SCAN", "program": "our DFT code", "energy_above_hull_meV_per_atom": 11, "magnetic_order": "none"}, "notes_on_the_results": {"notes": ["Within 1.5 eV of the Fermi level the density of states, per eV and atom and averaged over about 0.1 eV, is highest (0.81) at −0.50 eV. It stays above half of that from −1.98 to −0.18 eV, which reaches beyond those 1.5 eV. Within 1.5 eV of the Fermi level it is lowest (0.34) at +0.10 eV.", "The remaining notes are on the crystal's structure and ground state.", "Another structure of this formula, one built by analogy with a form of CaCuSn, in space group Imm2, lies 9 meV per atom below the crystal."]}, "run_times": {"this_property": ["Our DFT code, r²SCAN single point with density of states, 2 runs (6 atoms, 9×9×9 k-mesh, 17×17×17 k-mesh for the density of states): 38 to 48 s each on 16 vCPUs (Intel Xeon).", "Of these, the runs added for the analysis of the shells (methods run: r²SCAN) used 10 vCPU-minutes.", "Of these, the runs added for the analysis of the Fermi level (methods run: r²SCAN) used 13 vCPU-minutes.", "A calculation may also rest on runs that weren't added for it."]}}